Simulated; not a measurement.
{"formula": "W3Mo5", "space_group": "Amm2", "property": "orbital make-up of the electronic states", "method": {"name": "r²SCAN, with Löwdin's projections of the states", "program": "our DFT code", "known_error": "In our tests on 61 crystals, our DFT code and VASP agreed within 0.05 eV on a centre and 1 point on a share nine times in ten, but another choice of orbitals often changes a share by 10 to 60% of itself, and typically moves a centre by 0.1 eV, or by 0.3 for an early metal's d and 0.7 for a metal's p."}, "notes": ["Our DFT code projects the states on free atoms' orbitals, made orthogonal by Löwdin's method, and our own script averages over energy, so counts and shares are approximate.", "A shell's centre is the mean energy of the middle 80% of its filled states, over all its element's atoms, and its marks are the means around their 10% and 90% points. Its count includes its share of the bonds, so a formally empty shell has one too.", "Energies are from the Fermi level, and states are counted down to −17 eV. A shell may have gaps between its marks, so its centre is a mean and needn't be a level. Weight in a distant band can pull a mark far out, and the centre too.", "Densities of states are of both spins, and are converged to about 5%, except beside narrow peaks and in dips. Those at the Fermi level are averaged over about 0.1 eV, so beside a steep edge they take in its tail.", "The rest of the states lies in shells that aren't named, such as most elements' outer s, or in no orbital, as between the atoms. Most metals' empty p shells aren't projected on, so their neighbours' counts and shares take in part of that weight.", "These states are calculated without spin–orbit coupling, which would split W 5d."], "values": {"filled_shells": {"W 5d": {"electrons_per_atom": 4.8, "centre_eV": -3.12, "lower_mark_eV": -5.1, "upper_mark_eV": -1.2}, "Mo 4d": {"electrons_per_atom": 5.2, "centre_eV": -3.04, "lower_mark_eV": -5.0, "upper_mark_eV": -1.2}}, "states_at_the_fermi_level_per_eV_per_atom": 0.44, "mean_states_per_eV_per_atom_in_ranges_from_the_fermi_level": {"−1.5 to 0 eV": 0.52, "−0.3 to 0 eV": 0.44, "0 to 0.3 eV": 0.51, "0 to 1.5 eV": 0.85}, "shares_at_the_fermi_level_percent": {"Mo 4d": 59, "W 5d": 29, "the rest": 12}, "states_at_the_fermi_level_per_eV_per_atom_of_its_element": {"W 5d": 0.33, "Mo 4d": 0.42}}, "structure": {"cell": {"a": 6.313, "b": 8.932, "c": 8.933}, "sites": [["W", "2a", 0, 0, 0], ["W", "2b", 0.5, 0, 0.4992], ["W", "4c", 0.2504, 0, 0.7497], ["W", "4d", 0, 0.2494, 0.2498], ["Mo", "2a", 0, 0, 0.4995], ["Mo", "2b", 0.5, 0, 0.0001], ["Mo", "4c", 0.2503, 0, 0.2497], ["Mo", "4e", 0.5, 0.2499, 0.2498], ["Mo", "8f", 0.2503, 0.25, 0.4997]], "relaxed_in": "r²SCAN", "starting_structure": "a calculated one from the Alexandria database"}, "ground_state": {"method": "r²SCAN", "program": "our DFT code", "energy_above_hull_meV_per_atom": 5, "magnetic_order": "none"}, "notes_on_the_results": {"notes": ["Within 1.5 eV of the Fermi level the density of states, per eV and atom and averaged over about 0.1 eV, is highest (1.21) at +1.45 eV. Within 1.5 eV of the Fermi level it is lowest (0.38) at −0.65 eV."]}, "run_times": {"this_property": ["Our DFT code, r²SCAN single point with density of states (16 atoms, 6×6×6 k-mesh, 11×11×11 k-mesh for the density of states): 2.0 min on 16 vCPUs (Intel Xeon)."]}}